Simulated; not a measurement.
{"formula": "Pb12Ta9O20F29", "space_group": "I4/m", "property": "spin–orbit splittings at the band edges", "method": {"name": "r²SCAN with spin–orbit coupling", "program": "dft", "known_error": "In our tests on 11 semiconductors with no atom heavier than tellurium, r²SCAN's split-off energies were typically 5% under the measured ones (in Carrier and Wei, arXiv:cond-mat/0403409), while its gaps are usually too narrow, and its spin splittings have had only one test against measurement (Sakano et al., arXiv:1205.3005)."}, "notes": ["The bands, and so the gap, were made self-consistent with spin–orbit coupling, with no atom moved.", "The crystal has an inversion, which with time reversal keeps every level twofold, so no band's spins are split.", "Coordinates of k are in the reciprocal axes of the conventional cell.", "The remaining notes are on the crystal's structure and ground state.", "In a wide-gap oxide of Ti, V, Nb, Ta, Mo or W, the gap in r²SCAN is typically 0 to 15% below the measured edge of absorption, by our tests.", "With spin–orbit coupling a gap in r²SCAN is usually too narrow, so it needn't be nearer the real one than the gap without."], "caution": "The crystal's structure or ground state is in some doubt; see the notes after the results.", "values": {"r²SCAN_gap_without_the_coupling_eV": 3.03, "r²SCAN_gap_with_the_coupling_eV": 2.91, "valence_top_at": "zone-boundary point k = (0.5, 0, 0.5)", "conduction_bottom_at": "zone-boundary point k = (1, 0, 0)", "valence_spin_splitting_meV": 0, "valence_spin_splitting_coefficient_α_eV_Å": 0, "conduction_spin_splitting_meV": 0, "conduction_spin_splitting_coefficient_α_eV_Å": 0}, "structure": {"cell": {"a": 22.905, "c": 3.894}, "sites": [["Pb", "8h", 0.1025, 0.4557, 0], ["Pb", "8h", 0.2101, 0.6017, 0], ["Pb", "8h", 0.2541, 0.3279, 0], ["Ta", "2a", 0, 0, 0], ["Ta", "8h", 0.0267, 0.7665, 0], ["Ta", "8h", 0.1019, 0.1307, 0], ["O", "8h", 0.0479, 0.198, 0], ["O", "8h", 0.0437, 0.0719, 0], ["O", "8h", 0.076, 0.8313, 0], ["O", "8h", 0.2543, 0.4716, 0], ["O", "8h", 0.363, 0.6085, 0], ["F", "2b", 0, 0, 0.5], ["F", "8h", 0.0044, 0.4359, 0], ["F", "8h", 0.0185, 0.3118, 0], ["F", "8h", 0.0991, 0.7134, 0], ["F", "8h", 0.1133, 0.5765, 0], ["F", "8h", 0.1472, 0.3298, 0], ["F", "8h", 0.1672, 0.194, 0], ["F", "8h", 0.2246, 0.714, 0]], "relaxed_in": "r²SCAN", "starting_structure": "a measured one from the Crystallography Open Database"}, "ground_state": {"method": "r²SCAN", "program": "dft", "energy_above_hull_meV_per_atom": 0, "magnetic_order": "none"}, "notes_on_the_results": {"notes": ["Without the coupling, the conduction edge at the zone-boundary point k = (0.5, 0.5, 0) has three levels within 219 meV. With it, the second pair of levels there lies 156 meV higher than the first, and the third 317 meV higher. The closest fit to one threefold level has a split-off energy of 185 meV. That doesn't count as a value, since without the coupling another level lies only 180 meV beyond them, and may be among those pairs.", "Without the coupling, the valence edge isn't a threefold level that lies clear of the other bands, so it gets no split-off energy.", "The remaining notes are on the crystal's structure and ground state.", "The ground state's band edges weren't searched for again with spin–orbit coupling, so its gap with that may be too wide."]}, "run_times": {"this_property": ["r²SCAN+SOC single point with band energies (70 atoms, 12 k-points, with a search for the band edges over many further k-points): 63 s on 16 vCPUs (AMD EPYC)."]}}